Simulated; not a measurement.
{"material": "amorphous Hf₀.₈Zr₀.₂O₁.₂₂N₀.₅₂ on Ge", "family": "amorphous insulators on silicon, germanium and other cubic channels", "design": {"channel": "Ge", "host": "Hf", "guest": "Zr", "share": 0.2, "nitrogen": 0.3}, "what": "one periodic stack of amorphous Hf₀.₈Zr₀.₂O₁.₂₂N₀.₅₂ and Ge(001), with two interfaces", "formula": "Hf37Zr9Ge88N28O66", "method": "A stack is periodic, with two abrupt interfaces on Ge(001), and has no native oxide, interlayer, hydrogen or fixed charge. The insulator has just enough extra anions to take the electrons of the faces' cut bonds. The insulator was melted and quenched between the faces by the learned potential PET-MAD, with every mass set to 25 u, under restraints that keep the channel whole, its back bonds free of anions, the anions apart and the film unpolarised. Then r²SCAN relaxed it for up to about eight steps at one k-point, with the channel's inner planes held, and lined up the two sides by the potentials at their atoms. The insulator's edges are medians over 6 cells of the glass alone, which PET-MAD quenched and r²SCAN relaxed. They are from PBE0 with 1/ε∞ of exact exchange, in one snapshot of PET-MAD's zero-point and 300 K vibrations. The channel's edges are HSE06's at r²SCAN's lattice, with the valence edge raised as spin–orbit coupling raises r²SCAN's. The code is our DFT code, but for the channel's lattice and spin–orbit shift and the glass's ε∞, which are VASP's.", "check_against_measurements": {"summary": "This method failed its check, against internal photoemission from one group on 12 channels and photoemission from seven groups on silicon. Between channels, a change in the insulator's conduction edge over the channel's valence edge was 0.68 eV off (root mean square), where 0.5 was allowed and predicting no change gives 0.70. A change of insulator was 0.69 eV off for electrons, against 0.64, and 0.87 for holes, against 0.92. Without silica, both were about twice as far off as predicting no change. Against internal photoemission, the conduction edges of insulators other than silica lay 0.5 eV too low on silicon, on average, and 0.5 eV too high on germanium. Barriers for holes were 0.7 eV too high on average, and Al₂O₃'s and HfO₂'s on silicon 0.9 to 2.3 eV too high. Nine of the alloy channels weren't compared, SiGe among them. The channel's gap, which the barrier for electrons subtracts, is unchecked, as are the density, the permittivity and the bonds.", "properties": {}}, "caveats": ["The potential feels no long-range field, and it sets where the ions near the interface end up, and so the interface's dipole. Melting eight pairs again in r²SCAN moved their mean barriers by up to 0.7 eV, and the standard errors leave that out.", "A stack has a gap if r²SCAN gives it over 0.3 eV at its one k-point. The others are averaged in, and the mean is unsound if they are the majority.", "By our own rule, a cell is partly crystallised if its cations' strongest Bragg peak is over half a perfect crystal's. Glassy ones have 0.15 to 0.4 of it, and some lie between.", "The hybrid's gaps of these glasses can miss those of real films by about 2 eV either way. Silica's is 9.9 eV against a measured 8.9 (Afanas'ev and Stesmans, 2000)."], "against_photoemission": "This very pair wasn't compared. In the check's HfO₂ on Ge, the insulator's conduction edge over the channel's valence edge is 0.52 eV above one group's measured value, and the barrier for holes is within 0.1 eV of what follows from that group's gap of the insulator. Nitrogen moves the valence edge, and this design may miss by another amount.", "this_stack": {"electron_barrier_ev": 1.412, "hole_barrier_ev": 2.29, "r2scan_gap_at_one_k_point_ev": 0.879}, "mean_of_all_stacks": {"electron_barrier_ev": 1.914, "hole_barrier_ev": 1.787, "percent_with_a_gap": 50.0}, "partly_crystallised": false, "strongest_bragg_peak_of_the_cations": 0.275, "mean_atom_of_the_channel_faces": {"bonds_to_insulator_anions": 2.0, "bonds_to_insulator_cations": 0.125, "bonds_along_the_face": 0.0, "share_with_under_four_bonds": 0.0}, "largest_force_left_ev_angstrom": 0.081, "quench_ps": 13.8, "structure_from_learned_potential": {"lattice_angstrom": [[11.361, 0.0, 0.0], [0.0, 11.361, 0.0], [0.0, 0.0, 30.31]], "sites_fractional": [["Ge", 0.038, 0.0379, 0.4785], ["Ge", 0.2321, 0.2578, 0.4679], ["Ge", 0.9666, 0.4914, 0.4703], ["Ge", 0.2701, 0.7592, 0.4739], ["Ge", 0.4871, 0.9683, 0.4748], ["Ge", 0.7975, 0.2683, 0.4831], ["Ge", 0.5476, 0.5139, 0.457], ["Ge", 0.7509, 0.7457, 0.4504], ["Ge", 0.1081, 0.3791, 0.4215], ["Ge", 0.3745, 0.124, 0.4283], ["Ge", 0.1303, 0.8832, 0.4283], ["Ge", 0.3764, 0.6207, 0.4235], ["Ge", 0.6479, 0.3497, 0.4215], ["Ge", 0.8873, 0.1298, 0.4278], ["Ge", 0.6152, 0.8797, 0.4177], ["Ge", 0.8851, 0.6199, 0.4135], ["Ge", 0.9982, 0.2481, 0.3744], ["Ge", 0.2537, 0.0023, 0.3776], ["Ge", 0.0104, 0.7577, 0.3758], ["Ge", 0.2459, 0.4981, 0.3769], ["Ge", 0.4992, 0.245, 0.3772], ["Ge", 0.7534, 0.0076, 0.3778], ["Ge", 0.4948, 0.7476, 0.3739], ["Ge", 0.7505, 0.4938, 0.3731], ["Ge", 0.125, 0.125, 0.328], ["Ge", 0.375, 0.375, 0.328], ["Ge", 0.125, 0.625, 0.328], ["Ge", 0.375, 0.875, 0.328], ["Ge", 0.625, 0.125, 0.328], ["Ge", 0.875, 0.375, 0.328], ["Ge", 0.625, 0.625, 0.328], ["Ge", 0.875, 0.875, 0.328], ["Ge", 0.0, 0.0, 0.2811], ["Ge", 0.25, 0.25, 0.2811], ["Ge", 0.0, 0.5, 0.2811], ["Ge", 0.25, 0.75, 0.2811], ["Ge", 0.5, 0.0, 0.2811], ["Ge", 0.75, 0.25, 0.2811], ["Ge", 0.5, 0.5, 0.2811], ["Ge", 0.75, 0.75, 0.2811], ["Ge", 0.125, 0.375, 0.2343], ["Ge", 0.375, 0.125, 0.2343], ["Ge", 0.125, 0.875, 0.2343], ["Ge", 0.375, 0.625, 0.2343], ["Ge", 0.625, 0.375, 0.2343], ["Ge", 0.875, 0.125, 0.2343], ["Ge", 0.625, 0.875, 0.2343], ["Ge", 0.875, 0.625, 0.2343], ["Ge", 0.0, 0.25, 0.1874], ["Ge", 0.25, 0.0, 0.1874], ["Ge", 0.0, 0.75, 0.1874], ["Ge", 0.25, 0.5, 0.1874], ["Ge", 0.5, 0.25, 0.1874], ["Ge", 0.75, 0.0, 0.1874], ["Ge", 0.5, 0.75, 0.1874], ["Ge", 0.75, 0.5, 0.1874], ["Ge", 0.125, 0.125, 0.1406], ["Ge", 0.375, 0.375, 0.1406], ["Ge", 0.125, 0.625, 0.1406], ["Ge", 0.375, 0.875, 0.1406], ["Ge", 0.625, 0.125, 0.1406], ["Ge", 0.875, 0.375, 0.1406], ["Ge", 0.625, 0.625, 0.1406], ["Ge", 0.875, 0.875, 0.1406], ["Ge", 0.996, 0.999, 0.0918], ["Ge", 0.2517, 0.2484, 0.0944], ["Ge", 0.9973, 0.4995, 0.0957], ["Ge", 0.25, 0.7537, 0.0894], ["Ge", 0.4983, 0.9975, 0.092], ["Ge", 0.7494, 0.253, 0.0915], ["Ge", 0.4924, 0.5076, 0.0918], ["Ge", 0.752, 0.7506, 0.0927], ["Ge", 0.1241, 0.3756, 0.0518], ["Ge", 0.3577, 0.1125, 0.0464], ["Ge", 0.1151, 0.8751, 0.0422], ["Ge", 0.3723, 0.628, 0.0387], ["Ge", 0.6132, 0.3764, 0.0467], ["Ge", 0.8731, 0.1247, 0.0436], ["Ge", 0.6311, 0.8781, 0.0446], ["Ge", 0.8736, 0.6172, 0.0481], ["Ge", 0.0216, 0.2394, 0.0033], ["Ge", 0.2084, 0.0265, 0.9935], ["Ge", 0.0179, 0.7143, 0.9983], ["Ge", 0.2207, 0.5038, 0.9979], ["Ge", 0.5016, 0.2266, 0.006], ["Ge", 0.7316, 0.0234, 0.994], ["Ge", 0.5269, 0.7435, 0.994], ["Ge", 0.7173, 0.5233, 0.0014], ["O", 0.981, 0.3371, 0.9578], ["Hf", 0.9008, 0.817, 0.5461], ["O", 0.5635, 0.0076, 0.5219], ["Hf", 0.9509, 0.1277, 0.5798], ["N", 0.3797, 0.5513, 0.5714], ["Hf", 0.51, 0.6496, 0.8902], ["O", 0.6577, 0.5697, 0.7291], ["Hf", 0.7204, 0.5404, 0.5349], ["N", 0.7372, 0.0143, 0.9336], ["O", 0.5007, 0.8161, 0.9393], ["O", 0.2397, 0.011, 0.7078], ["Hf", 0.8746, 0.8467, 0.6499], ["Zr", 0.1349, 0.7305, 0.6421], ["N", 0.7939, 0.1875, 0.5345], ["Hf", 0.8033, 0.441, 0.7587], ["Hf", 0.4039, 0.361, 0.9076], ["Hf", 0.6523, 0.7567, 0.7099], ["O", 0.5025, 0.4268, 0.6596], ["O", 0.6149, 0.1231, 0.0029], ["Hf", 0.6249, 0.0622, 0.6874], ["O", 0.4571, 0.0087, 0.8927], ["N", 0.9274, 0.0052, 0.6257], ["Zr", 0.662, 0.5139, 0.6579], ["O", 0.2091, 0.9038, 0.6301], ["Hf", 0.7146, 0.259, 0.5868], ["Zr", 0.5206, 0.5698, 0.7756], ["O", 0.9764, 0.2249, 0.8812], ["Hf", 0.1539, 0.3667, 0.6351], ["Hf", 0.2201, 0.2056, 0.5605], ["N", 0.865, 0.4259, 0.8252], ["O", 0.069, 0.5605, 0.5055], ["N", 0.0787, 0.439, 0.8735], ["Hf", 0.6311, 0.7816, 0.6098], ["N", 0.3248, 0.3296, 0.6094], ["N", 0.4396, 0.0858, 0.6504], ["O", 0.9888, 0.7627, 0.6039], ["O", 0.4971, 0.8894, 0.7117], ["N", 0.1118, 0.1609, 0.612], ["O", 0.8263, 0.7722, 0.7222], ["O", 0.3224, 0.2068, 0.7867], ["Hf", 0.8353, 0.0935, 0.8799], ["N", 0.5055, 0.2696, 0.8474], ["Hf", 0.8762, 0.088, 0.7554], ["N", 0.1775, 0.7377, 0.8718], ["O", 0.7709, 0.8612, 0.5839], ["O", 0.7538, 0.6769, 0.6473], ["N", 0.4269, 0.7769, 0.8461], ["O", 0.5494, 0.468, 0.9054], ["Hf", 0.434, 0.3826, 0.5536], ["Hf", 0.4756, 0.8571, 0.784], ["O", 0.0187, 0.1313, 0.7071], ["O", 0.6457, 0.379, 0.784], ["Zr", 0.7762, 0.8547, 0.7994], ["O", 0.7583, 0.2929, 0.8925], ["Hf", 0.3771, 0.1098, 0.8482], ["O", 0.9486, 0.5534, 0.7536], ["O", 0.1454, 0.8198, 0.7821], ["O", 0.3532, 0.6657, 0.924], ["Hf", 0.3609, 0.5468, 0.6402], ["O", 0.2608, 0.9373, 0.9506], ["O", 0.6919, 0.8951, 0.6659], ["O", 0.0339, 0.3905, 0.6852], ["Zr", 0.8999, 0.2683, 0.6786], ["O", 0.8441, 0.6514, 0.5426], ["O", 0.6736, 0.7515, 0.8871], ["O", 0.6589, 0.6268, 0.4763], ["O", 0.4654, 0.0274, 0.7988], ["Hf", 0.1249, 0.4915, 0.7308], ["O", 0.8927, 0.288, 0.7537], ["O", 0.6897, 0.4474, 0.5934], ["O", 0.9404, 0.9255, 0.7746], ["O", 0.1081, 0.3652, 0.5697], ["O", 0.6565, 0.1161, 0.6234], ["Hf", 0.3176, 0.8449, 0.9], ["O", 0.8367, 0.1545, 0.816], ["N", 0.1616, 0.5571, 0.7951], ["O", 0.1244, 0.336, 0.7735], ["Hf", 0.5035, 0.0615, 0.5813], ["O", 0.7152, 0.9674, 0.8478], ["Zr", 0.1397, 0.2869, 0.9168], ["O", 0.3247, 0.7222, 0.6343], ["O", 0.5342, 0.2077, 0.7164], ["N", 0.8364, 0.4247, 0.4986], ["Hf", 0.9991, 0.7586, 0.7432], ["O", 0.3458, 0.0892, 0.5587], ["Hf", 0.6107, 0.9251, 0.9002], ["Hf", 0.3704, 0.9259, 0.6617], ["Hf", 0.0903, 0.0176, 0.6583], ["Hf", 0.4047, 0.2598, 0.6658], ["O", 0.465, 0.2543, 0.9513], ["Hf", 0.1903, 0.5153, 0.5503], ["Hf", 0.7941, 0.6767, 0.9282], ["O", 0.7792, 0.1435, 0.7001], ["O", 0.7264, 0.9856, 0.7537], ["Zr", 0.4003, 0.7369, 0.5644], ["N", 0.2955, 0.3473, 0.5144], ["N", 0.1294, 0.1539, 0.9696], ["O", 0.7992, 0.4987, 0.9501], ["O", 0.2455, 0.2507, 0.6911], ["N", 0.4782, 0.8785, 0.6031], ["N", 0.6404, 0.6443, 0.9706], ["N", 0.2733, 0.2573, 0.8731], ["Hf", 0.6426, 0.383, 0.8552], ["O", 0.3925, 0.6976, 0.7635], ["O", 0.8377, 0.8345, 0.4851], ["Hf", 0.8984, 0.405, 0.9037], ["O", 0.3349, 0.5103, 0.8622], ["O", 0.1148, 0.6562, 0.705], ["O", 0.2616, 0.4725, 0.6884], ["O", 0.5411, 0.6628, 0.6604], ["N", 0.6271, 0.7687, 0.7779], ["N", 0.8749, 0.2643, 0.6153], ["O", 0.3974, 0.8414, 0.4986], ["Hf", 0.0816, 0.9531, 0.8257], ["Hf", 0.4939, 0.2761, 0.7769], ["N", 0.4056, 0.429, 0.7728], ["N", 0.0685, 0.1116, 0.795], ["Zr", 0.2635, 0.3933, 0.8173], ["O", 0.7763, 0.405, 0.6905], ["O", 0.9874, 0.9811, 0.5314], ["N", 0.1184, 0.6117, 0.9696], ["O", 0.5786, 0.6812, 0.5607], ["O", 0.8976, 0.5902, 0.8862], ["O", 0.9101, 0.7262, 0.8087], ["O", 0.955, 0.9731, 0.8694], ["O", 0.2453, 0.981, 0.8527], ["O", 0.5593, 0.4549, 0.5125], ["O", 0.538, 0.244, 0.5681], ["Zr", 0.1881, 0.1519, 0.7445], ["Hf", 0.9856, 0.2746, 0.8154], ["Hf", 0.985, 0.5667, 0.8268], ["N", 0.1658, 0.5537, 0.616], ["Hf", 0.1961, 0.5803, 0.907], ["O", 0.5895, 0.5608, 0.835], ["O", 0.9117, 0.7696, 0.959], ["N", 0.026, 0.8539, 0.6855], ["Hf", 0.2529, 0.7032, 0.8117], ["N", 0.256, 0.419, 0.9458], ["N", 0.1319, 0.1565, 0.5013], ["O", 0.2407, 0.7064, 0.5295]]}, "structure_after_r2scan": {"lattice_angstrom": [[11.361, 0.0, 0.0], [0.0, 11.361, 0.0], [0.0, 0.0, 30.31]], "sites_fractional": [["Ge", 0.0361, 0.0424, 0.4791], ["Ge", 0.2295, 0.2631, 0.4699], ["Ge", 0.966, 0.4946, 0.4702], ["Ge", 0.2686, 0.7603, 0.4682], ["Ge", 0.4866, 0.9751, 0.4721], ["Ge", 0.7918, 0.2713, 0.4811], ["Ge", 0.5435, 0.5159, 0.4571], ["Ge", 0.7461, 0.7487, 0.4501], ["Ge", 0.1078, 0.3814, 0.4223], ["Ge", 0.3706, 0.13, 0.429], ["Ge", 0.1267, 0.8876, 0.4284], ["Ge", 0.3757, 0.6214, 0.4213], ["Ge", 0.6434, 0.3535, 0.422], ["Ge", 0.8876, 0.1331, 0.4283], ["Ge", 0.6152, 0.8844, 0.4167], ["Ge", 0.8829, 0.6239, 0.4144], ["Ge", 0.9994, 0.2487, 0.3742], ["Ge", 0.2535, 0.0036, 0.3773], ["Ge", 0.0092, 0.7582, 0.3752], ["Ge", 0.2451, 0.497, 0.3756], ["Ge", 0.4989, 0.2462, 0.3767], ["Ge", 0.7561, 0.0094, 0.3769], ["Ge", 0.4968, 0.7493, 0.373], ["Ge", 0.751, 0.4945, 0.3733], ["Ge", 0.125, 0.125, 0.328], ["Ge", 0.375, 0.375, 0.328], ["Ge", 0.125, 0.625, 0.328], ["Ge", 0.375, 0.875, 0.328], ["Ge", 0.625, 0.125, 0.328], ["Ge", 0.875, 0.375, 0.328], ["Ge", 0.625, 0.625, 0.328], ["Ge", 0.875, 0.875, 0.328], ["Ge", 0.0, 0.0, 0.2811], ["Ge", 0.25, 0.25, 0.2811], ["Ge", 0.0, 0.5, 0.2811], ["Ge", 0.25, 0.75, 0.2811], ["Ge", 0.5, 0.0, 0.2811], ["Ge", 0.75, 0.25, 0.2811], ["Ge", 0.5, 0.5, 0.2811], ["Ge", 0.75, 0.75, 0.2811], ["Ge", 0.125, 0.375, 0.2343], ["Ge", 0.375, 0.125, 0.2343], ["Ge", 0.125, 0.875, 0.2343], ["Ge", 0.375, 0.625, 0.2343], ["Ge", 0.625, 0.375, 0.2343], ["Ge", 0.875, 0.125, 0.2343], ["Ge", 0.625, 0.875, 0.2343], ["Ge", 0.875, 0.625, 0.2343], ["Ge", 0.0, 0.25, 0.1874], ["Ge", 0.25, 0.0, 0.1874], ["Ge", 0.0, 0.75, 0.1874], ["Ge", 0.25, 0.5, 0.1874], ["Ge", 0.5, 0.25, 0.1874], ["Ge", 0.75, 0.0, 0.1874], ["Ge", 0.5, 0.75, 0.1874], ["Ge", 0.75, 0.5, 0.1874], ["Ge", 0.125, 0.125, 0.1406], ["Ge", 0.375, 0.375, 0.1406], ["Ge", 0.125, 0.625, 0.1406], ["Ge", 0.375, 0.875, 0.1406], ["Ge", 0.625, 0.125, 0.1406], ["Ge", 0.875, 0.375, 0.1406], ["Ge", 0.625, 0.625, 0.1406], ["Ge", 0.875, 0.875, 0.1406], ["Ge", 0.9968, 0.9979, 0.0927], ["Ge", 0.2529, 0.2475, 0.0949], ["Ge", 0.9986, 0.4987, 0.0965], ["Ge", 0.2497, 0.7531, 0.0898], ["Ge", 0.4983, 0.998, 0.0929], ["Ge", 0.7496, 0.2513, 0.0921], ["Ge", 0.4922, 0.5082, 0.0929], ["Ge", 0.7514, 0.7517, 0.0929], ["Ge", 0.1241, 0.374, 0.0524], ["Ge", 0.3602, 0.1121, 0.0466], ["Ge", 0.1138, 0.8736, 0.0428], ["Ge", 0.3701, 0.6247, 0.0391], ["Ge", 0.6127, 0.3765, 0.0487], ["Ge", 0.8731, 0.1217, 0.0442], ["Ge", 0.6268, 0.8779, 0.0448], ["Ge", 0.8747, 0.6167, 0.0493], ["Ge", 0.0217, 0.2371, 0.0051], ["Ge", 0.2086, 0.0252, 0.9956], ["Ge", 0.0148, 0.7126, 0.999], ["Ge", 0.2185, 0.5011, 0.9986], ["Ge", 0.504, 0.2278, 0.0076], ["Ge", 0.7268, 0.0235, 0.9955], ["Ge", 0.5262, 0.7378, 0.9962], ["Ge", 0.7199, 0.5199, 0.0048], ["O", 0.9804, 0.3346, 0.9595], ["Hf", 0.8947, 0.8181, 0.5472], ["O", 0.5531, 0.0022, 0.5227], ["Hf", 0.9446, 0.1296, 0.5792], ["N", 0.3808, 0.5654, 0.5759], ["Hf", 0.5004, 0.6446, 0.8889], ["O", 0.6483, 0.567, 0.7287], ["Hf", 0.7205, 0.5395, 0.5336], ["N", 0.7294, 0.0065, 0.9354], ["O", 0.4977, 0.8101, 0.9423], ["O", 0.2352, 0.0097, 0.7081], ["Hf", 0.8679, 0.8507, 0.6501], ["Zr", 0.1271, 0.7342, 0.6466], ["N", 0.7886, 0.1898, 0.5326], ["Hf", 0.7945, 0.4324, 0.7594], ["Hf", 0.4024, 0.3577, 0.9085], ["Hf", 0.6457, 0.7529, 0.7112], ["O", 0.496, 0.4273, 0.6614], ["O", 0.6344, 0.1465, 0.003], ["Hf", 0.6162, 0.0601, 0.686], ["O", 0.4512, 0.001, 0.8943], ["N", 0.9232, 0.0067, 0.6254], ["Zr", 0.6572, 0.5082, 0.6578], ["O", 0.2003, 0.9028, 0.6296], ["Hf", 0.7045, 0.2561, 0.5847], ["Zr", 0.5125, 0.5612, 0.7757], ["O", 0.9698, 0.2219, 0.883], ["Hf", 0.1554, 0.3794, 0.6365], ["Hf", 0.2152, 0.2108, 0.5626], ["N", 0.8522, 0.4185, 0.8273], ["O", 0.0648, 0.5643, 0.5067], ["N", 0.0753, 0.4325, 0.8734], ["Hf", 0.6242, 0.7774, 0.6111], ["N", 0.3205, 0.3264, 0.6106], ["N", 0.4376, 0.0771, 0.6515], ["O", 0.9804, 0.7652, 0.6057], ["O", 0.49, 0.8824, 0.7139], ["N", 0.1021, 0.1651, 0.6123], ["O", 0.817, 0.7732, 0.7244], ["O", 0.3147, 0.2032, 0.7892], ["Hf", 0.8265, 0.0911, 0.8816], ["N", 0.5042, 0.263, 0.8492], ["Hf", 0.8663, 0.0856, 0.7555], ["N", 0.1718, 0.7359, 0.8732], ["O", 0.7642, 0.859, 0.5853], ["O", 0.7449, 0.6731, 0.6489], ["N", 0.4226, 0.7742, 0.848], ["O", 0.5478, 0.4635, 0.9063], ["Hf", 0.4305, 0.3901, 0.5571], ["Hf", 0.4694, 0.8535, 0.7844], ["O", 0.014, 0.1292, 0.7083], ["O", 0.6348, 0.3762, 0.7844], ["Zr", 0.7684, 0.8513, 0.8], ["O", 0.7525, 0.2844, 0.8949], ["Hf", 0.3713, 0.1038, 0.85], ["O", 0.9378, 0.5426, 0.7569], ["O", 0.1375, 0.8174, 0.7833], ["O", 0.3472, 0.6634, 0.9252], ["Hf", 0.36, 0.5676, 0.646], ["O", 0.2581, 0.9344, 0.9527], ["O", 0.6798, 0.8918, 0.6657], ["O", 0.0294, 0.3864, 0.6852], ["Zr", 0.8952, 0.264, 0.6777], ["O", 0.8422, 0.6507, 0.5427], ["O", 0.6673, 0.7418, 0.8898], ["O", 0.6555, 0.6272, 0.4754], ["O", 0.4582, 0.0243, 0.8], ["Hf", 0.1145, 0.4891, 0.7319], ["O", 0.8841, 0.2807, 0.7545], ["O", 0.6805, 0.4449, 0.592], ["O", 0.9326, 0.9261, 0.7773], ["O", 0.1088, 0.3774, 0.5721], ["O", 0.6492, 0.1124, 0.6219], ["Hf", 0.3128, 0.8425, 0.9018], ["O", 0.8299, 0.1487, 0.8174], ["N", 0.153, 0.554, 0.7965], ["O", 0.1162, 0.3323, 0.7742], ["Hf", 0.4911, 0.0585, 0.582], ["O", 0.7094, 0.9608, 0.8497], ["Zr", 0.1369, 0.2816, 0.9178], ["O", 0.3076, 0.7296, 0.6646], ["O", 0.5292, 0.2043, 0.7174], ["N", 0.8344, 0.4263, 0.497], ["Hf", 0.99, 0.7622, 0.7444], ["O", 0.3333, 0.0861, 0.5609], ["Hf", 0.6048, 0.9164, 0.9017], ["Hf", 0.3569, 0.9148, 0.6648], ["Hf", 0.0856, 0.0207, 0.6582], ["Hf", 0.4015, 0.2546, 0.6662], ["O", 0.4592, 0.2527, 0.9534], ["Hf", 0.1891, 0.5264, 0.5508], ["Hf", 0.79, 0.6694, 0.9301], ["O", 0.774, 0.1386, 0.699], ["O", 0.7183, 0.9839, 0.7547], ["Zr", 0.4169, 0.7384, 0.5524], ["N", 0.2949, 0.3543, 0.5163], ["N", 0.1287, 0.1515, 0.9715], ["O", 0.7954, 0.4919, 0.9524], ["O", 0.2449, 0.2504, 0.6927], ["N", 0.4615, 0.8619, 0.6015], ["N", 0.6438, 0.6414, 0.9757], ["N", 0.271, 0.2559, 0.8745], ["Hf", 0.6402, 0.378, 0.856], ["O", 0.385, 0.6918, 0.7665], ["O", 0.8269, 0.8349, 0.4872], ["Hf", 0.8927, 0.3976, 0.9058], ["O", 0.3318, 0.5086, 0.8632], ["O", 0.0888, 0.6507, 0.7063], ["O", 0.2525, 0.4778, 0.6895], ["O", 0.533, 0.6587, 0.6586], ["N", 0.6198, 0.7642, 0.7793], ["N", 0.8616, 0.2606, 0.6149], ["O", 0.3991, 0.8423, 0.4907], ["Hf", 0.0741, 0.9508, 0.8279], ["Hf", 0.4861, 0.2687, 0.7787], ["N", 0.3958, 0.422, 0.775], ["N", 0.0649, 0.1096, 0.7972], ["Zr", 0.2536, 0.3901, 0.8191], ["O", 0.7722, 0.4012, 0.6908], ["O", 0.9811, 0.982, 0.5308], ["N", 0.1153, 0.6088, 0.9712], ["O", 0.5878, 0.6854, 0.5572], ["O", 0.8935, 0.5817, 0.8883], ["O", 0.903, 0.7237, 0.8103], ["O", 0.952, 0.9759, 0.8727], ["O", 0.2384, 0.9783, 0.8548], ["O", 0.5523, 0.4592, 0.5129], ["O", 0.5258, 0.2417, 0.5683], ["Zr", 0.1817, 0.1518, 0.7456], ["Hf", 0.9784, 0.2676, 0.8166], ["Hf", 0.9736, 0.5611, 0.8277], ["N", 0.1708, 0.5674, 0.6171], ["Hf", 0.1903, 0.5789, 0.9081], ["O", 0.5804, 0.5554, 0.8349], ["O", 0.9095, 0.7641, 0.9589], ["N", 0.0175, 0.8593, 0.6875], ["Hf", 0.2443, 0.6997, 0.8127], ["N", 0.2528, 0.4176, 0.9464], ["N", 0.1265, 0.1628, 0.5027], ["O", 0.2483, 0.7028, 0.5233]]}, "definitions": "The barrier for holes is the channel's valence edge less the insulator's, and that for electrons is the insulator's conduction edge less the channel's. By our own rule, the glass's valence edge passes over one filled level for every 20 anions, which in oxides usually puts it 0.2 to 0.7 eV under the highest, and with nitrogen can put it further. Its conduction edge passes over up to as many empty levels that are spread over fewer than ten atoms.", "run_times": ["r²SCAN and HSE06 on the channel's crystal in our DFT code (8 atoms): 44 s on 16 vCPUs (Intel Xeon).", "melt, quench and vibrations of the glass with PET-MAD, 6 runs (96 atoms): 1,686 to 1,730 s each on 4 vCPUs (AMD EPYC).", "r²SCAN relaxation of the glass in our DFT code, 6 runs (96 atoms): 181 to 949 s each on 16 vCPUs (AMD EPYC, Intel Xeon).", "levels of the glass in our DFT code, once with HSE06 and twice with dielectric-dependent PBE0, 6 runs (96 atoms): 407 to 654 s each on 16 vCPUs (AMD EPYC, Intel Xeon).", "melt and quench of the insulator on the channel with PET-MAD, 10 runs (228 atoms): 990 to 1,280 s each on 16 vCPUs (AMD EPYC).", "r²SCAN relaxation of the stack in our DFT code, 10 runs (228 atoms): 233 to 1,246 s each on 16 vCPUs (AMD EPYC, Intel Xeon)."]}